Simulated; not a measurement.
{"formula": "PoCl3F", "space_group": "C2/m", "property": "refractive index and optical absorption", "method": {"name": "r²SCAN with spin–orbit coupling, by independent particles, with the shift that would give HSE06's gap without the coupling, and without excitons, local fields or phonons", "program": "dft", "known_error": "In our tests it missed 15 measured gaps of compounds of Tl, Pb or Bi by 0.4 eV on average, mostly too low, and eight refractive indices were 4% too high."}, "notes": ["Each transition is smeared by 0.1 eV, which limits how well an onset is placed.", "Local fields would lower the index and the absorption most for light polarised perpendicular to its layers. In our tests on four layered semiconductors, that index less the one within the layers was 0.2 to 0.6 too high, so a large birefringence may be half the real one, and a small one many times too small or of the wrong sign.", "The remaining notes are on the crystal's structure and ground state.", "Nearly all the compounds of Po from which the hull is built are copies of like elements' compounds, so a missing competing phase is likelier than usual.", "Without spin–orbit coupling, the gap in r²SCAN+rVV10 of a compound of Pb, Bi or Po can be far wider than the real one, as it is in PbTe and Bi₂Te₃.", "With spin–orbit coupling a gap in r²SCAN+rVV10 is usually too narrow, so it needn't be nearer the real one than the gap without."], "structure": {"cell": {"a": 9.766, "b": 8.22, "c": 7.436, "beta": 115.52}, "sites": [["Po", "4i", 0.1687, 0, 0.4324], ["Cl", "4i", 0.2151, 0, 0.1376], ["Cl", "8j", 0.0821, 0.3075, 0.329], ["F", "4i", 0.078, 0, 0.6906]], "relaxed_in": "r²SCAN+rVV10", "starting_structure": "a guess, made by putting other elements into another crystal's structure, with its cell estimated from like compounds, by learned potentials and a fit to DFT's volumes"}, "values": {"refractive_index_at_long_wavelengths": 2.1, "electronic_permittivity": 4.4, "refractive_index_at_589_nm": 2.23, "refractive_index_at_589_nm_by_polarisation": {"at 30° from a": 2.03, "at 56° from c": 2.11, "along b": 2.52}, "birefringence_at_long_wavelengths": 0.37, "birefringence_at_589_nm": 0.493, "abbe_number": 9.9, "onset_of_direct_absorption_at_1_per_μm_eV": 3.35, "onset_above_band_gap_eV": 0.09, "onset_of_direct_absorption_at_10_per_μm_eV": 3.53, "direct_absorption_at_589_nm_per_μm": 0, "efficiency_of_an_ideal_solar_cell_0.5_μm_thick_by_direct_absorption_percent": 2.0}, "ground_state": {"method": "r²SCAN+rVV10", "program": "dft", "energy_above_hull_meV_per_atom": 71, "magnetic_order": "none"}, "notes_on_the_results": {"notes": ["Every transition is moved up by 0.76 eV, which without the coupling would make the least direct gap 3.96 eV, as in HSE06. The coupling narrows r²SCAN's least direct gap by 0.68 eV, to 2.51 eV, which the shift makes 3.28 eV. It narrows r²SCAN's band gap by 0.68 eV, and the same change turns the 3.95 eV in HSE06 into 3.26 eV.", "Some polarisation reaches 1 per μm at 3.30 eV, and at 3.45 eV all of them do, a spread of 0.15 eV. The first polarisation lies along b and the last perpendicular to the ab plane, 90° apart.", "Up to 10 eV, the mean ε₂, smoothed by 0.1 eV, has peaks of 6.9 at 3.8 eV, 5.3 at 5.8 eV and 5.4 at 6.6 eV.", "Without the coupling, by the same functional and shift, absorption would reach 1 per μm at 4.26 eV, which is 0.31 eV above its band gap of 3.95 eV; the spread between polarisations would be 0.28 eV; the index at 589 nm would be 2.11; the Abbe number would be 17.1; a film's efficiency would be 0.0%."]}, "run_times": {"this_property": ["r²SCAN single point, 2 runs (10 atoms): 17 s (36 k-points) and 44 s (144 k-points) on 4 vCPUs (Intel Xeon).", "r²SCAN single point with band energies (10 atoms, 36 k-points, bands at 91 k-points): 18 s on 16 vCPUs (Intel Xeon).", "r²SCAN single point with band energies (10 atoms, 36 k-points, bands at 28 k-points): 17 s on 4 vCPUs (Intel Xeon).", "HSE06 single point with band energies (10 atoms, 18 k-points, bands at 5 k-points): 23 s on 16 vCPUs (Intel Xeon).", "r²SCAN+SOC single point with band energies (10 atoms, 36 k-points, with a search for the band edges over many further k-points): 3.5 min on 16 vCPUs (Intel Xeon).", "r²SCAN+SOC single point with independent-particle optics (10 atoms, 48 k-points, 1,296-point k-mesh for the optics, 98 empty bands): 44 min on 16 vCPUs (Intel Xeon).", "r²SCAN single point with independent-particle optics (10 atoms, 48 k-points, 1,296-point k-mesh for the optics, 49 empty bands): 3.0 min on 16 vCPUs (Intel Xeon).", "r²SCAN single point with independent-particle optics (10 atoms, 60 k-points, 49 empty bands, k·p interpolation between the k-points): 6.7 min on 4 vCPUs (Intel Xeon).", "Together these used 14 vCPU-hours."]}}